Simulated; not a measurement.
{"formula": "ScPdGa", "space_group": "Pnma", "property": "vacancy", "of": {"defect": "Pd vacancy", "charge": 0}, "method": {"name": "r²SCAN supercell, relaxed in a fixed cell", "program": "dft", "known_error": "In 25 pure metals the vacancy's energy was 0.3 eV from the measured one on average and up to 1.1 eV off; no alloy or metallic compound was checked, and of magnetic compounds only two oxides, whose O vacancies were 0.3 and 0.9 eV too high."}, "notes": ["It is in a supercell of 48 atoms that repeats every 9.8 Å.", "In the compound the chemical potential of Pd is at most its element's, and wherever it is lower, the vacancy costs less by as much."], "caution": "The crystal's structure or ground state is in some doubt; see the notes after the results.", "structure": {"cell": {"a": 6.279, "b": 4.373, "c": 7.534}, "sites": [["Sc", "4c", -0.0088, 0.25, 0.2172], ["Pd", "4c", 0.23, 0.25, 0.5877], ["Ga", "4c", 0.299, 0.25, 0.9189]], "relaxed_in": "r²SCAN", "starting_structure": "a calculated one from the Materials Project"}, "values": {"formation_energy_with_its_atom_put_in_its_element_eV": 2.43, "the_same_with_no_atom_moved_eV": 2.59, "element_as": "fcc Pd (space group Fm-3m, ferromagnetic in r²SCAN, unlike the real metal; the moments lower that metal by about 10 meV per Pd atom)", "change_of_net_moment_muB": 0.0}, "ground_state": {"method": "r²SCAN", "program": "dft", "energy_above_hull_meV_per_atom": 0, "magnetic_order": "none"}, "notes_on_the_results": {"notes": ["Relaxing moves the nearest atoms: 4 Ga by 0.05 to 0.20 Å inwards; 5 Sc by between 0.04 Å inwards and 0.08 Å outwards.", "A learned potential (PET-OMat) gave DFT its first guess, and found no other low minimum by pushing the atoms around this vacancy.", "The remaining notes are on the crystal's structure and ground state.", "Learned potentials relaxed some other structures of this formula and put them higher, and DFT didn't calculate them, so one may still be lower."]}, "run_times": {"this_property": ["The learned potential PET-OMat, relaxations of a supercell with a vacancy (47 atoms, 1 defect position): 36 s on 16 vCPUs (AMD EPYC).", "r²SCAN relaxation in a fixed cell, 2 runs (3×3×3 k-mesh): 50 s (48 atoms, 5 steps) and 89 s (47 atoms, 6 steps) on 16 vCPUs.", "r²SCAN single point, 4 runs (47 atoms): from 38 s (3×3×3 k-mesh) to 3.7 min (192 k-points) on 16 vCPUs, summing to 7.6 min.", "r²SCAN single point, 2 runs (12 atoms): 10 s (108 k-points) and 26 s (768 k-points) on 4 vCPUs (Intel Xeon 6975P-C).", "Together these used 2.8 vCPU-hours.", "Its runs, timed or not, include those on the perfect crystal, but not any shared ones behind its element's energy."]}}